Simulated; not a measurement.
{"formula": "Pr2Ru3Ge5", "space_group": "Ibam", "property": "orbital make-up of the electronic states", "method": {"name": "r²SCAN, with Löwdin's projections of the states", "program": "our DFT code", "known_error": "In our tests on 61 crystals, our DFT code and VASP agreed within 0.05 eV on a centre and 1 point on a share nine times in ten, but another choice of orbitals often changes a share by 10 to 60% of itself, and typically moves a centre by 0.1 eV, or by 0.3 for an early metal's d and 0.7 for a metal's p."}, "notes": ["Our DFT code projects the states on free atoms' orbitals, made orthogonal by Löwdin's method, and our own script averages over energy, so counts and shares are approximate.", "A shell's centre is the mean energy of the middle 80% of its filled states, over all its element's atoms, and its marks are the means around their 10% and 90% points. Its count includes its share of the bonds, so a formally empty shell has one too.", "Energies are from the Fermi level, and states are counted down to −12 eV, or −17 for Pr 5d, Ge 4s and Ge 4p. A shell may have gaps between its marks, so its centre is a mean and needn't be a level. Weight in a distant band can pull a mark far out, and the centre too.", "Densities of states are of both spins, and are converged to about 5%, except beside narrow peaks and in dips. Those at the Fermi level are averaged over about 0.1 eV, so beside a steep edge they take in its tail.", "The rest of the states lies in shells that aren't named, such as most elements' outer s, or in no orbital, as between the atoms. Most metals' empty p shells aren't projected on, so their neighbours' counts and shares take in part of that weight.", "The d shell of Pr is wide enough to take in part of the neighbours' states, so its weight in the filled states and at the Fermi level can be too high.", "The remaining notes are on the crystal's structure and ground state.", "Pr is calculated as trivalent, with its 4f electrons held in the core, so their moment and levels are left out. Its PAW file is pslibrary's, regenerated with an added f projector that was set by agreement with VASP."], "values": {"filled_shells": {"Pr 5d": {"electrons_per_atom": 2.3, "centre_eV": -2.73, "lower_mark_eV": -8.0, "upper_mark_eV": -0.5}, "Ru 4d": {"electrons_per_atom": 7.5, "centre_eV": -2.35, "lower_mark_eV": -4.8, "upper_mark_eV": -0.8}, "Ge 4s": {"electrons_per_atom": 1.3, "centre_eV": -9.0, "lower_mark_eV": -11.2, "upper_mark_eV": -5.0}, "Ge 4p": {"electrons_per_atom": 2.6, "centre_eV": -3.43, "lower_mark_eV": -6.9, "upper_mark_eV": -1.0}}, "states_at_the_fermi_level_per_eV_per_atom": 0.16, "mean_states_per_eV_per_atom_in_ranges_from_the_fermi_level": {"−1.5 to 0 eV": 0.71, "−0.3 to 0 eV": 0.39, "0 to 0.3 eV": 0.27, "0 to 1.5 eV": 0.39}, "shares_at_the_fermi_level_percent": {"Ru 4d": 45, "Ge 4p": 29, "Pr 5d": 18, "Ge 4s": 3, "the rest": 5}, "states_at_the_fermi_level_per_eV_per_atom_of_its_element": {"Pr 5d": 0.15, "Ru 4d": 0.24, "Ge 4s": 0.01, "Ge 4p": 0.094}}, "structure": {"cell": {"a": 9.985, "b": 12.491, "c": 5.887}, "sites": [["Pr", "8j", 0.2315, 0.364, 0], ["Ru", "4a", 0, 0, 0.25], ["Ru", "8j", 0.094, 0.6452, 0], ["Ge", "4b", 0.5, 0, 0.25], ["Ge", "8g", 0, 0.2111, 0.25], ["Ge", "8j", 0.1689, 0.092, 0]], "relaxed_in": "r²SCAN", "starting_structure": "a calculated one from the Materials Project"}, "ground_state": {"method": "r²SCAN", "program": "our DFT code", "energy_above_hull_meV_per_atom": 0, "magnetic_order_without_4f_moments": "none"}, "notes_on_the_results": {"notes": ["Within 1.5 eV of the Fermi level the density of states, per eV and atom and averaged over about 0.1 eV, is highest (1.11) at −1.20 eV. Within 1.5 eV of the Fermi level it is lowest (0.15) at +0.05 eV."]}, "run_times": {"this_property": ["Our DFT code, r²SCAN single point with density of states (20 atoms, 7×7×7 k-mesh, 13×13×13 k-mesh for the density of states): 4.8 min on 16 vCPUs (Intel Xeon)."]}}